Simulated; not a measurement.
{"formula": "OsAl2", "space_group": "I4/mmm", "property": "relaxed structure and ground state", "method": {"name": "PBE0", "program": "dft", "in_general": "The crystal is relaxed with density functional theory in a plane-wave PAW code, using PBE0, a hybrid functional with a quarter of exact exchange, with spin. DFT starts from a learned potential's guess (PET-MAD or PET-OMat) where that lies near the starting structure, and from the starting structure too where the guess goes far. A few collinear magnetic orders are tried wherever a moment survives, and the relaxation keeps the starting symmetry unless such an order lowers it. All this is at 0 K, for perfectly ordered crystals, without zero-point energy, spin–orbit coupling, a Hubbard U or long-range dispersion forces. Here r²SCAN relaxes each crystal first and searches its magnetic orders. PBE0 then relaxes it again on a coarser k-mesh, and its energy is corrected to the usual mesh by the change that r²SCAN shows between the two. In HSE06, where we tested it, that leaves an error of about 2 meV per atom in an insulator, and up to 20 in a metal. Where both functionals give a crystal no moments and a gap of over 0.15 eV, and r²SCAN shows that the coarser mesh displaces its structure, that is corrected in the same way.", "caveats": ["Here k is in the reciprocal axes of the conventional cell. PBE0 is meant for wide gaps. In our tests, those that it put under 5 eV were 0.5 eV too wide on average, though ZnO's and AgCl's were a little too narrow."]}, "structure": {"cell": {"a": 3.151, "c": 8.296}, "sites": [["Os", "2a", 0, 0, 0], ["Al", "4e", 0, 0, 0.3391]], "relaxed_in": "PBE0", "starting_structure": "a calculated one from the Materials Project", "before_relaxation": {"space_group": "I4/mmm", "cell": {"a": 3.155, "c": 8.303}, "sites": [["Os", "2a", 0, 0, 0], ["Al", "4e", 0, 0, 0.3387]]}}, "values": {"volume_Å3_per_atom": 13.72, "density_g_per_cm3": 9.85, "formation_energy_eV_per_atom": -0.77, "band_gap_eV": 1.63, "least_direct_gap_eV": 2.77, "magnetic_order": "none"}, "notes_on_the_results": {"notes": ["Relaxed OsAl₂: space group I4/mmm, 3 atoms in the primitive cell, 13.72 Å³ per atom, 9.85 g/cm³", "Neighbours: Os has 10 Al (8 at 2.60 and 2 at 2.81 Å) and 4 Os at 3.15 Å. Al has 5 Os (4 at 2.60 and 1 at 2.81 Å) and 5 Al at 2.67 Å.", "Formation energy: −0.770 eV per atom, from hcp Os (space group P6_3/mmc) and fcc Al (space group Fm-3m).", "Magnetism: no moments. No lower state with moments came from a search in r²SCAN, or from a start with high spins in PBE0.", "r²SCAN had relaxed the crystal to 13.80 Å³ per atom.", "Band gap (PBE0): 1.63 eV, indirect, from a point near k = (0.22, 0.22, 0) to a point near k = (0.31, 0.31, 1). The least direct gap is 2.77 eV, at a point near k = (0.5, 0.35, 0.5). On this structure r²SCAN's gap is 0.45 eV, and its least direct gap is 1.46 eV. Here k is in the reciprocal axes of the conventional cell. PBE0 is meant for wide gaps. In our tests, those that it put under 5 eV were 0.5 eV too wide on average, though ZnO's and AgCl's were a little too narrow."]}, "run_times": {"this_calculation": ["r²SCAN single point, 5 runs (3 atoms): from 3 s (864 k-points) to 10 s (1,152 k-points) on 4 vCPUs (Intel Xeon), summing to 28 s.", "r²SCAN relaxation (3 atoms, 512 k-points, 6 steps): 5 s on 4 vCPUs (Intel Xeon).", "PBE0 single point, 3 runs (3 atoms): from 7 s (243 k-points) to 13 s (432 k-points) on 16 vCPUs (Intel Xeon), summing to 29 s.", "PBE0 single point (3 atoms, 243 k-points, spin-polarised): 14 s on 16 vCPUs (Intel Xeon).", "PBE0 relaxation (3 atoms, 243 k-points, 5 steps): 29 s on 16 vCPUs (Intel Xeon).", "r²SCAN single point with band energies, 3 runs (3 atoms, 512 k-points): from 4 s (bands at 47 k-points) to 7 s (bands at 286 k-points) on 4 vCPUs (Intel Xeon), summing to 15 s.", "PBE0 single point with band energies (3 atoms, 432 k-points, bands at 6 k-points): 22 s on 16 vCPUs (Intel Xeon).", "Together these used 28 vCPU-minutes."]}}